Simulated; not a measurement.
{"property": "migration barrier of a dopant or an impurity", "host": "Rh", "host_structure": "fcc", "guest": "Ta", "defect": "Ta on a site of Rh, paired with a vacancy of Rh", "definition": "The highest point of the lowest path that was found on which the guest can travel without end in at least one direction, counted from the defect's lowest form (a form is a relaxed local minimum). As for diffusion in equilibrium, the path needn't pass through that form, though a guest that starts there has to get out of it first. Only paths on which the vacancy stays within 3.9 Å of the guest's site count, so the path has any way that the vacancy needs round the guest as well as their exchange. It leaves out the energy to form the vacancy.", "method": "Plane-wave PAW DFT in our DFT code, on the host's r²SCAN lattice, with the supercell fixed and all atoms free. Forms were relaxed from many starts and joined by climbing-image elastic bands, in r²SCAN at 420 eV, in 108 sites with 2×2×2 k-points. In all it took 7 relaxations and 9 bands in r²SCAN. r²SCAN's barrier is from single points on the deciding structures, at 520 eV with 4×4×4 k-points. It has no spin polarisation. There is no zero-point, thermal, spin–orbit or added dispersion term.", "known_errors": "r²SCAN missed 10 measured activation energies of solutes in Cu and Al by 0.23 eV on average (at worst 0.56 too low). No other host was checked. The search can miss a lower form or path. A second one, with other random starts and twice the effort, moved 3 of 97 barriers by over 0.1 eV. VASP, on the same structures, came within 0.02 eV of 18 r²SCAN barriers of closed-shell defects in hosts with a gap, on average, and 0.11 at worst.", "migration_barrier_eV": {"r2SCAN": 1.89}, "r2SCAN_barrier_is_for_travel": "in all three dimensions", "highest_hop_in_which_the_guest_moves": {"top_over_the_lowest_form_eV": {"r2SCAN": 1.7}, "top_over_its_own_lower_end_in_r2SCAN_as_relaxed_eV": 1.7}, "diffusion_by_thermal_vacancies": {"about": "The activation energy is the formation energy, less the binding (positive if they attract), plus the migration barrier, all in r²SCAN.", "r2SCAN_vacancy_formation_eV": 1.81, "r2SCAN_binding_of_the_lowest_pair_eV": -0.04, "r2SCAN_activation_energy_eV": 3.73}, "directions": {"about": "These are r²SCAN's as relaxed, and those by extent count from form A. Directions and planes are in the conventional cell, and stand for their equivalents, which together may span more dimensions than one path does. All but the lowest had a lighter search, and so are upper bounds.", "r2SCAN_barriers_by_extent_of_travel_eV": {"in all three dimensions": 1.77}}, "path": {"about": "Structures and energies here are r²SCAN's as relaxed, before the final single points, and energies count from form A. A letter stands for all of a form's copies by symmetry, and a hop may be taken either way. Up to five of the lowest forms are listed, with those on the path. Other atoms than those named may lie well off their sites.", "forms": {"A": {"r2SCAN_energy_eV": 0.0, "is": "Ta on a site of Rh, with a site of Rh empty 2.7 Å from its own. Nearest to the guest are 11 Rh at 2.64 to 2.73 Å."}, "B": {"r2SCAN_energy_eV": 0.06, "is": "Ta on a site of Rh, with a site of Rh empty 3.8 Å from its own. Nearest to the guest are 12 Rh at 2.68 to 2.70 Å."}}, "hops": [{"hop": 1, "between": ["A", "B"], "largest_moves": "Rh by 2.6 Å", "r2SCAN_energies_along_it_eV": [0.0, 0.39, 1.39, 1.77, 1.36, 0.42, 0.06], "is_the_highest": true}, {"hop": 2, "between": ["A", "A"], "largest_moves": "Ta by 2.5 Å", "r2SCAN_energies_along_it_eV": [0.0, 0.37, 1.3, 1.7, 1.28, 0.36, 0.0]}], "a_sequence_of_hops_that_repeats": [1, 1, 2], "at_the_highest_saddle": "Nearest to the guest are 12 Rh at 2.63 to 2.90 Å."}, "r2SCAN_as_relaxed_by_sites_in_the_supercell_eV": {"108": 1.77}, "structures": {"about": "The cells are the host's r²SCAN ones. The atoms are those within 4.5 Å of the guest, in Å from it, as r²SCAN relaxed them. The saddle needn't lie beside the lowest form.", "space_group": "Fm-3m (225)", "conventional_cell_ang": [[3.8, 0.0, 0.0], [0.0, 3.8, 0.0], [0.0, 0.0, 3.8]], "supercell_ang": [[0.0, 0.0, 11.4], [11.4, 0.0, 0.0], [0.0, 11.4, 0.0]], "lowest_form": ["Ta 0.00 0.00 0.00", "Rh -0.02 1.84 -1.88", "Rh 1.85 -0.02 1.88", "Rh 1.85 -0.03 -1.88", "Rh -0.02 1.85 1.88", "Rh -1.94 1.85 0.00", "Rh 1.85 -1.94 0.00", "Rh -1.95 -0.05 -1.90", "Rh -0.05 -1.95 -1.90", "Rh -1.95 -0.05 1.90", "Rh -0.05 -1.95 1.90", "Rh -1.93 -1.93 0.00", "Rh -0.03 3.71 0.00", "Rh 3.71 -0.02 0.00", "Rh -0.05 -0.05 -3.79", "Rh -0.05 -0.05 3.79", "Rh -3.85 -0.05 0.00", "Rh -0.05 -3.85 0.00"], "highest_saddle": ["Ta 0.00 0.00 0.00", "Rh 1.82 -0.04 1.89", "Rh 1.82 -0.04 -1.89", "Rh -1.87 1.89 0.00", "Rh 1.83 -1.97 0.00", "Rh -1.96 -0.07 -1.90", "Rh -1.96 -0.07 1.90", "Rh -0.10 1.79 2.06", "Rh -0.10 1.79 -2.06", "Rh -0.07 -1.97 -1.89", "Rh -0.07 -1.97 1.89", "Rh -1.96 -1.95 0.00", "Rh 0.87 2.77 0.00", "Rh 3.69 -0.05 0.00", "Rh -0.07 -0.10 -3.82", "Rh -0.07 -0.10 3.82", "Rh -3.86 -0.07 0.00", "Rh -0.07 -3.89 0.00"]}, "warnings_in_any_run_including_those_set_aside": {"cutoff_below_recommended": "The cutoff of 420 eV is below the recommended 500 eV."}, "run_times": ["a stretch of the search, which is many r²SCAN relaxations and elastic bands, in our DFT code, 2 runs (107 atoms): 1,750 to 6,292 s each on 16 vCPUs (AMD EPYC).", "r²SCAN single point, at the higher cutoff and on the finer mesh, in our DFT code, 5 runs (107 atoms): 477 to 564 s each on 16 vCPUs (AMD EPYC).", "r²SCAN relaxation and single point of a cell without the pair, in our DFT code, 3 runs (107 to 108 atoms): 448 to 644 s each on 16 vCPUs (AMD EPYC)."]}